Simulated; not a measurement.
{"formula": "BaGa4Se7", "space_group": "Pc", "property": "surface energy and band edges", "of": {"face": "(0 1 1)", "terminations": ["Ga, with Se at 0.66 Å beneath it as cut", "Se, with Ga at 0.93 Å beneath it as cut"]}, "method": {"name": "r²SCAN+rVV10 on a slab", "program": "dft"}, "notes": ["The cut isn't flat, but goes round some atoms.", "The slab's two sides differ, so its energy and stress are their means, and any pair of numbers is in the order of the terminations.", "The slab is bare and stoichiometric. A learned potential (PET-OMat) chose its cut.", "The remaining notes are on the crystal's structure and ground state.", "The gap in r²SCAN+rVV10 is typically 20 to 30% too narrow, by our tests."], "caution": "Some of these results are doubtful; see the notes after them.", "structure": {"cell": {"a": 7.648, "b": 6.523, "c": 14.711, "beta": 121.09}, "sites": [["Ba", "2a", 0, 0.1457, 0], ["Ga", "2a", 0.0737, 0.3431, 0.3194], ["Ga", "2a", 0.3287, 0.1359, 0.8219], ["Ga", "2a", 0.558, 0.3351, 0.3059], ["Ga", "2a", 0.5669, 0.4896, 0.0471], ["Se", "2a", 0.2387, 0.3928, 0.5048], ["Se", "2a", 0.2366, 0.481, 0.7373], ["Se", "2a", 0.4673, 0.0097, 0.2231], ["Se", "2a", 0.5622, 0.1339, 0.0082], ["Se", "2a", 0.7492, 0.4696, 0.7429], ["Se", "2a", 0.7826, 0.3514, 0.4929], ["Se", "2a", 0.9968, 0.0041, 0.7672]], "relaxed_in": "r²SCAN+rVV10", "starting_structure": "a measured one from the Crystallography Open Database", "slab": {"atoms": 72, "thickness_A": 17.4, "surface_cell": {"a": 7.65, "b": 14.19, "gamma": 89.8}}}, "values": {"mean_surface_energy_J_per_m2": null, "ionisation_energy_eV": null, "electron_affinity_eV": null}, "ground_state": {"method": "r²SCAN+rVV10", "program": "dft", "energy_above_hull_meV_per_atom": 2, "magnetic_order": "none"}, "notes_on_the_results": {"notes": ["As cut, the slab has an electric field inside, from a polar cut or from charge that passes between its sides, and it wasn't relaxed. Another termination of this face needn't have one. Such a field tilts a slab's levels, and makes its energy depend on its thickness. So its figures are unreliable, and none is given as a value.", "The cut breaks 4.6 Ga–Se (2.36 to 2.49 Å) and 3.7 Ba–Se (3.54 to 3.87 Å) bonds per nm², besides 2.8 Ba–Se (3.94 to 4.13 Å) contacts, for the two new faces together."], "on_the_method": {"known_error": "None applies, since it gives no value."}}, "run_times": {"this_property": ["The learned potential PET-OMat, first guess at the structure, which DFT may not use (24 atoms): 14 s on 4 vCPUs (AMD EPYC).", "The learned potential PET-OMat, screening and relaxations of candidate slabs, 7 runs: from 1.7 min (at most 128 atoms, 1 face) to 10 min (at most 128 atoms, 12 faces) on 16 vCPUs, summing to 29 min.", "r²SCAN+rVV10 single point, 37 runs: from 11 s (48 atoms, 2 k-points, cell with vacuum) to 13 min (120 atoms, 24 k-points, cell with vacuum) on 16 vCPUs (AMD EPYC), summing to 98 min.", "r²SCAN+rVV10 relaxation in a fixed cell, 7 runs (cell with vacuum): from 70 s (48 atoms, 6 k-points, 7 steps) to 5.7 min (72 atoms, 15 k-points, 6 steps) on 16 vCPUs (AMD EPYC), summing to 17 min.", "r²SCAN+rVV10 single point with band energies, 3 runs (72 atoms, bands at 17 k-points, cell with vacuum): from 3.5 min (6 k-points) to 7.3 min (32 k-points) on 16 vCPUs (AMD EPYC), summing to 15 min.", "r²SCAN+rVV10 single point with band energies (24 atoms, 18 k-points, bands at 1 k-point): 23 s on 4 vCPUs (AMD EPYC).", "HSE06 single point with band energies (24 atoms, 18 k-points, bands at 3 k-points): 47 s on 32 vCPUs (AMD EPYC).", "HSE06 single point, 3 runs (48 atoms, cell with vacuum): from 88 s (2 k-points) to 9.3 min (6 k-points) on 16 vCPUs (AMD EPYC), summing to 12 min.", "Together these used 46 vCPU-hours.", "These runs were for 10 cuts of its faces together."]}}